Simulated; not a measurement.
{"formula": "MgCd2ZnTe4", "space_group": "I-4", "property": "point defect", "of": {"defect": "Li on Zn's site"}, "method": {"name": "DD-RSH-CAM supercell at one k-point, with the atoms held where r²SCAN+rVV10 left them after a search in PBEsol, and corrected for its size", "program": "VASP 6.6.1, with our DFT code for the band gap and the permittivities, and pydefect 0.10.1 for the correction", "known_error": "Four deep acceptors' levels were 0.4 to 1.2 eV deeper than measured."}, "notes": ["Charges from +1 to −1 were calculated, in a supercell of 48 atoms whose images lie 11.9 Å apart. There, at one mean-value k-point, away from Γ, VASP relaxed eight defect structures with PBEsol, and then, with r²SCAN+rVV10, the best at each charge that the defect held. A relaxation stops, often at its first step in the second functional, once it is predicted to gain under 4 meV more in the first or 8 meV in the second, and that gain is counted. One that runs out of steps may have up to 50 meV left. The size correction (after Kumagai and Oba) uses a static permittivity of 9.5 to 9.6 by axis.", "The remaining notes are on the crystal's structure and ground state.", "The gap in r²SCAN+rVV10 is typically 20 to 30% too narrow, by our tests.", "With spin–orbit coupling a gap in r²SCAN+rVV10 is usually too narrow, so it needn't be nearer the real one than the gap without."], "caution": "Some of these results are doubtful; see the notes after them.", "values": {"stable_charges": null, "transition_levels": null}, "structure": {"cell": {"a": 6.387, "c": 12.766}, "sites": [["Mg", "2a", 0, 0, 0], ["Cd", "2b", 0, 0, 0.5], ["Cd", "2c", 0, 0.5, 0.25], ["Zn", "2d", 0, 0.5, 0.75], ["Te", "8g", 0.2345, 0.2593, 0.8711]], "relaxed_in": "r²SCAN+rVV10", "starting_structure": "a calculated one from the Open Quantum Materials Database"}, "ground_state": {"method": "r²SCAN+rVV10", "program": "our DFT code", "energy_above_hull_meV_per_atom": 8, "magnetic_order": "none"}, "notes_on_the_results": {"notes": ["VASP then ran DD-RSH-CAM on three of the defect's structures and on the perfect cell, with the atoms held. Those are the states that were stable in r²SCAN or might become so, and the hybrid hasn't tested any other charge. The valence-band top is the perfect cell's highest level, moved by r²SCAN's step from its k-point to the true top, and the gap of 2.6 eV is DD-RSH-CAM's by our DFT code. These values leave out spin–orbit coupling, which narrows the ground state's gap by 0.26 eV. DD-RSH-CAM's share of exact exchange falls from 100% at short range to 15% at long range, which is the inverse of the crystal's electronic permittivity, and is half way between at 0.4 Å.", "Its levels in DD-RSH-CAM aren't settled, since at a charge of 0 a carrier has a wide orbital, which in so small a cell gains up to 0.2 eV too much by exchange with itself.", "Counting from the valence-band top, the study from r²SCAN+rVV10's energies, in HSE06's gap of 2.1 eV, has (0/−1) shallow, about 0.1 eV from the valence-band top by a hydrogen-like model.", "These further numbers aren't settled. By DD-RSH-CAM's own states, at +1, 0 and −1, (+1/0) lies 0.06 eV above the valence-band top, and (0/−1) lies 0.36 eV above the valence-band top. The energy of so spread a hole depends on the cell. At its one k-point, the perfect crystal's highest filled level lies 0.10 eV below the valence-band top, and the hole gains up to 0.23 eV by exchange with itself."]}, "run_times": {"this_property": ["Our DFT code, r²SCAN DFPT permittivity and Born charges with their ground state (8 atoms, 75 k-points, 7×7×7 k-mesh for the density and further k-points of its own for the field's response): 54 s on 16 vCPUs (AMD EPYC).", "Our DFT code, RPA@r²SCAN dielectric matrix at one q-point with its ground state (8 atoms, 4 k-points, 1,086 empty bands, 150 eV screening cutoff): 30 s on 16 vCPUs (AMD EPYC).", "Our DFT code, DD-RSH-CAM single point (8 atoms, 32 k-points): 46 s on 16 vCPUs (AMD EPYC).", "Our DFT code, DD-RSH-CAM's screened stand-in single point with band energies (8 atoms, 32 k-points, bands at 1 k-point): 54 s on 16 vCPUs (AMD EPYC).", "Our DFT code, r²SCAN single point, 2 runs (8 atoms): 14 s (128 k-points) and 20 s (32 k-points) on 4 vCPUs.", "Our DFT code, r²SCAN single point with band energies (8 atoms, 32 k-points, bands at 49 k-points): 5 s on 16 vCPUs (AMD EPYC).", "Our DFT code, r²SCAN single point with band energies, 2 runs (8 atoms): 6 s (75 k-points, bands at 4 k-points) and 12 s (32 k-points, bands at 13 k-points) on 4 vCPUs.", "Our DFT code, HSE06 single point with band energies (8 atoms, 32 k-points, bands at 1 k-point): 43 s on 16 vCPUs (Intel Xeon).", "Our DFT code, r²SCAN DFPT Γ-point phonons, permittivity and Born charges with their ground state (8 atoms, 75 k-points, 7×7×7 k-mesh for the density and further k-points of its own for the field's response): 3.4 min on 4 vCPUs (Intel Xeon 6975P-C).", "pydefect, finite-size charge corrections, 9 runs: 2 s each on 4 vCPUs (Intel Xeon), summing to 18 s.", "Its runs, timed or not, include those on the perfect crystal, and the semilocal search for the defect's structures."]}}